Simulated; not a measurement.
{"formula": "Ba2SrIn2O6", "space_group": "I4/mmm", "property": "effective masses", "method": {"name": "r²SCAN without spin–orbit coupling or phonons, as the bare bands' conductivity masses, averaged over each edge's carriers at 300 K", "program": "The DFT code and BoltzTraP2 26.3.1", "known_error": "In our tests against HSE06 with spin–orbit coupling, r²SCAN's mean masses were 8% off for the electrons of 12 semiconductors and 13% off for the holes of nine, which were mostly too light."}, "notes": ["A carrier's mass is the harmonic mean over directions.", "The distance to the next band is the least at one k-point, among the states within 0.1 eV of the edge.", "Values are capped at 50 mₑ. A heavier mass is only rough, and the interpolation's noise can make it far too light.", "Coordinates of k are in the reciprocal axes of the conventional cell.", "The remaining notes are on the crystal's structure and ground state.", "The gap of an oxide of Zn, Cd, In or tetravalent Sn in r²SCAN is often half the real one."], "values": {"electron_mass_mₑ": 0.36, "electron_masses_by_direction_mₑ": {"in the ab plane": 0.29, "along c": 0.73}, "electron_density_of_states_mass_mₑ": 0.38, "effective_density_of_conduction_states_at_300_K_per_cm3": 5.8e+18, "conduction_bottom_at": "Γ", "distance_to_the_next_conduction_band_eV": 1.82, "hole_mass_mₑ": 0.99, "hole_masses_by_direction_mₑ": {"in the ab plane": 0.66, "along c": "over 50"}, "hole_density_of_states_mass_mₑ": 2.0, "effective_density_of_valence_states_at_300_K_per_cm3": 7.1e+19, "valence_top_at": "zone-boundary point k = (0.5, 0.5, 0.5)", "distance_to_the_next_valence_band_eV": 0.06}, "structure": {"cell": {"a": 4.164, "c": 21.046}, "sites": [["Ba", "4e", 0, 0, 0.1814], ["Sr", "2a", 0, 0, 0], ["In", "4e", 0, 0, 0.4033], ["O", "4e", 0, 0, 0.3038], ["O", "8g", 0, 0.5, 0.0775]], "relaxed_in": "r²SCAN", "starting_structure": "a calculated one, made by putting other elements into a structure from the Materials Project or the Crystallography Open Database and relaxing it with the learned potential PET-OMat"}, "ground_state": {"method": "r²SCAN", "program": "dft", "energy_above_hull_meV_per_atom": 0, "magnetic_order": "none"}, "notes_on_the_results": {"notes": ["Holes, whose edge lies at the zone-boundary point k = (0.5, 0.5, 0.5): 0.66 mₑ in the ab plane and over 14000 along c, with a harmonic mean of 0.99. Their density-of-states mass, with all bands and valleys, is 2.00 mₑ. At the edge's own wavevector, the next band lies 0.06 eV lower. Among the states within 0.1 eV of the edge, that vertical distance is no smaller."]}, "run_times": {"this_property": ["r²SCAN single point with band energies, 3 runs (11 atoms, 64 k-points): from 6 s (bands at 1 k-point) to 13 s (bands at 40 k-points) on 4 vCPUs (AMD EPYC), summing to 28 s.", "r²SCAN single point with band energies, 4 runs (11 atoms, 64 k-points): from 8 s (bands at 125 k-points) to 15 s (bands at 320 k-points) on 16 vCPUs (AMD EPYC), summing to 50 s.", "BoltzTraP2, band interpolation and Boltzmann transport (11 atoms, 5 bands, 423 irreducible k-points): 14 s on 4 vCPUs (Intel Xeon).", "Together these used 16 vCPU-minutes."]}}